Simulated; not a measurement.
{"fragment": "SiCl2F2", "formula": "SiCl2F2", "face": "CoSi(100)", "about": "Part of a network of reactions for the thermal atomic layer deposition of CoSi on itself. The slab was cut from the crystal at rev-vdW-DF2's lattice (a = 4.419 Å), and is 7.5 Å thick, with its lowest 50% of atoms held and Co and Si outermost. In rev-vdW-DF2 it had the lowest surface energy, by only 1 to 3%, of 29 endings of 6 low-index faces that aren't polar, each in its smallest cell, at chemical potentials midway between those of the film's equilibria with its two neighbouring solids. In rev-vdW-DF2's tests of this slab with Cl, CO and an adatom, a finer k-mesh than the energies' moved an energy of adsorption by up to 0.008 eV (0.5%), a wider cell (where the site was the same) by 0.005 eV (0.3%), and more held layers by 0.01 eV (0.7%), where the percentages are of those energies' mean size. The clean slab has no moment in rev-vdW-DF2, but r²SCAN+rVV10 has a magnetic state that is 20 meV an atom lower, which isn't used.", "method": "Plane-wave PAW DFT. rev-vdW-DF2 made the structures and vibrations, from starts that learned potentials proposed, and r²SCAN+rVV10, optB88-vdW and RPBE are single points on those structures. optB88-vdW is close kin to rev-vdW-DF2, so their agreement shows little, and RPBE has no dispersion, so it binds large fragments too weakly. A star marks what is adsorbed. Each fragment is alone in its cell on a clean face, where a film that grows is crowded and rough. Energies are electronic, with no zero-point energy unless they say so. The slab is Co48Si48, with its lowest 48 atoms held, in a cell of 1.17 nm² by 25 Å, with a dipole correction. Its k-mesh is 2×2 shifted for structures and 3×3 for energies, which are extrapolated from a Gaussian smearing of 0.2 eV. Each energy had a search for lower electronic states. rev-vdW-DF2's also tested for a magnet, and the other methods have spin only where it found one. Free molecules and solids were relaxed in rev-vdW-DF2 too, in cells and meshes of their own, and each method has one cutoff for them and the slab. Atoms count as bonded within 1.22 times the sum of their covalent radii plus 0.1 Å, and hollows of different stacking aren't told apart. Wavenumbers are with the slab held still, so by the reduced mass the stretch of a bond to one of its atoms is too low, by up to about half where that atom is much the lighter.", "search": "The learned potential PET-MAD relaxed 112 starts, which were made by bringing the free molecule down onto the face, so a form that lies behind a barrier isn't among them. It then tried 96 changes to the lowest. Another learned potential relaxed 144 more starts. DFT relaxed 5 of the proposed structures.", "known_errors": ["Against 9 binding energies of H, O and small molecules on Ru, Rh and Ir, derived from measurements, the mean absolute error was 0.33 eV (29% of the mean size) in rev-vdW-DF2, 0.49 (43%) in r²SCAN+rVV10, 0.33 (29%) in optB88-vdW and 0.29 (25%) in RPBE. In rev-vdW-DF2, all of them were too strong. RPBE's error is mostly that of NH₃ and two alkanes, which it binds too weakly or not at all. In rev-vdW-DF2, 7 differences between them of over 0.2 eV (0.61 on average) were 25% off, and 100% had the right sign. So rev-vdW-DF2 missed our pass mark (0.2 eV and 25%, with differences under 50% off and 85% right in sign). Trends between faces are barely tested. No measured case had a halogen, a precursor or a large ligand, or was on Mo or a compound.", "A random 75 early fragments were searched again, about three times as hard and from another seed. In rev-vdW-DF2 that found a state over 0.1 eV lower (3% of a mean formation energy) in 6 of them, by at most 0.8 eV. The larger ones among them had had about 50 to 65 starts on PET-MAD, where later ones have 112."], "adsorption_energy_eV": {"reaction": "SiCl2F2(g) → SiCl2F2*", "rev-vdW-DF2": -0.51, "r²SCAN+rVV10": -0.63, "optB88-vdW": -0.58, "RPBE": 0.24, "range": "0.87 eV, 178% of their mean size (0.12 eV without RPBE)", "signs": "differ, but only by RPBE's"}, "formation_energy_eV": {"reaction": "2 HF(g) + SiH4(g) + 2 HCl(g) → SiCl2F2* + 4 H2(g)", "rev-vdW-DF2": -4.64, "r²SCAN+rVV10": -5.05, "optB88-vdW": -4.87, "RPBE": -3.44, "range": "1.61 eV, 36% of their mean size (0.41 eV without RPBE)", "signs": "agree"}, "desorption": {"about": "Whole, by detailed balance with an ideal gas, assuming that every collision sticks with no barrier, on 15 sites a nm². It may react sooner. The adsorbate's atoms vibrate harmonically on a rigid slab, with imaginary modes and those under 50 cm⁻¹ raised to that, which understates the entropy of what is loosely bound.", "°C": [200, 300, 400], "rev-vdW-DF2_zero_point_change_on_adsorbing_eV": 0.02, "free_energy_of_adsorption_at_10_Pa_eV": {"rev-vdW-DF2": [0.73, 0.97, 1.21], "r²SCAN+rVV10": [0.61, 0.85, 1.09], "optB88-vdW": [0.66, 0.9, 1.14]}, "log10_rate_constant_per_s": {"rev-vdW-DF2": [11.6, 12.3, 12.8], "r²SCAN+rVV10": [10.3, 11.3, 11.9], "optB88-vdW": [10.8, 11.7, 12.3], "range": [1.3, 1.0, 0.9]}, "unbound_at_this_structure_or_too_weakly_bound_for_a_rate_in": ["RPBE"]}, "in_rev-vdW-DF2": {"bonded": "Cl to 1 Co", "bonds_to_the_slab_Å": {"Cl4–Co(s)": [2.46]}, "own_bonds_Å": {"F1–Si2": 1.58, "Si2–F3": 1.58, "Si2–Cl4": 2.05, "Si2–Cl5": 2.01}, "bader_charge_e": -0.03, "bader_charges_e": {"F1": -0.83, "Si2": 3.1, "F3": -0.84, "Cl4": -0.72, "Cl5": -0.73}, "work_function_eV": {"clean": 4.79, "with_it": 4.55}, "d_band_centre_of_the_bonded_atoms_when_clean_eV": -1.05, "largest_move_of_a_slab_atom_Å": 0.09, "wavenumbers_cm-1": "15 25 34 53 62 95 166 198 249 287 301 473 600 870 949", "poses_and_their_eV_above_it_on_the_structures_mesh": [["Cl to 1 Co", 0.0], ["Cl to 1 Co", 0.07], ["Cl to 1 Co", 0.1]], "structure_Å": "F1 0.00 0.00 5.03; Si2 -0.19 -0.34 3.50; F3 0.64 -1.64 3.17; Cl4 0.60 1.24 2.44; Cl5 -2.14 -0.62 3.07; Co(s) 0.32 0.87 0.02"}, "run_times": ["a search for a fragment's poses with the learned potential PET-MAD (101 atoms): 782 s on 16 vCPUs (Intel Xeon).", "relaxations with a learned potential, and not DFT (101 atoms): 20 s on one shared H100.", "rev-vdW-DF2 relaxation of a slab, 7 runs (96 to 101 atoms): 26 to 672 s each on 16 vCPUs (AMD EPYC, Intel Xeon).", "rev-vdW-DF2 single point on a slab, with a search for lower electronic states, 3 runs (96 to 101 atoms): 18 to 381 s each on 16 vCPUs (AMD EPYC).", "r²SCAN+rVV10 single point on a slab, with a search for lower electronic states, 2 runs (96 to 101 atoms): 173 to 215 s each on 16 vCPUs (AMD EPYC).", "optB88-vdW single point on a slab, with a search for lower electronic states, 2 runs (96 to 101 atoms): 42 to 47 s each on 16 vCPUs (AMD EPYC).", "RPBE single point on a slab, with a search for lower electronic states, 2 runs (96 to 101 atoms): 36 to 66 s each on 16 vCPUs (AMD EPYC, Intel Xeon).", "rev-vdW-DF2 force constants of an adsorbate by finite differences in the DFT code (101 atoms): 1,231 s on 16 vCPUs (Intel Xeon)."]}